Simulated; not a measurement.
{"formula": "CaRhB4", "space_group": "Cmmm", "property": "relaxed structure and formation energy", "method": {"name": "r²SCAN", "program": "dft", "known_error": "On alloys and other crystals with few anions or none in our tests, it missed measured formation enthalpies by 0.05 eV per atom and volumes by 1.5% on average. Its competing phases and elements may have used any of our builds. Put on one zero, their energies agreed within 0.13 meV per atom in nine of ten, but about one magnetic run in fifty ended in another state."}, "notes": ["A learned potential took the relaxation's first steps, and DFT finished it. No distortion of lower symmetry was looked for, except any that an order of spins or orbitals brings, so the crystal may be unstable against one.", "The hull is built from a list of measured and predicted phases of these elements, in the same method. Most of those were relaxed by a learned potential and then loosely by DFT, which in a few left the potential's cell as it was.", "In our tests the cohesive energies of 22 transition metals missed by 0.4 eV per atom on average, and a compound carries its elements' errors in proportion.", "The states at the Fermi level are averaged over about 0.1 eV.", "A label such as B1 counts that element's sites, in the structure's order.", "The formation energy is relative to fcc Ca, fcc Rh and α-rhombohedral B.", "Our list of phases has no other structure of this formula, so none was compared."], "values": {"formation_energy_eV_per_atom": -0.468, "energy_above_hull_meV_per_atom": 101, "cohesive_energy_eV_per_atom": 5.85, "band_gap_eV": 0.0, "states_at_fermi_level_per_eV_per_atom": 0.12, "unenhanced_sommerfeld_coefficient_mJ_per_K2_per_mol_of_atoms": 0.29, "density_g_per_cm3": 5.09, "volume_Å3_per_atom": 10.12, "magnetic_order": "none", "dimensions_of_bonding": 3, "is_polar": false, "nearest_neighbours_Å": {"B–B": 1.7, "Rh–B": 2.24, "Ca–B": 2.64}, "neighbours": {"Ca": "14 B (2 at 2.64, 4 at 2.73 and 8 at 2.74 Å) and 2 Rh at 2.98 Å", "Rh": "10 B (2 at 2.24, 4 at 2.32 and 4 at 2.38 Å), 1 Rh at 2.73 Å and 2 Ca at 2.98 Å", "B1": "3 B (1 at 1.85 and 2 at 1.87 Å), 2 Rh at 2.24 Å and 4 Ca at 2.73 Å", "B2": "3 B (1 at 1.70 and 2 at 1.74 Å), 4 Rh at 2.38 Å and 2 Ca at 2.64 Å", "B3": "3 B (1 at 1.74, 1 at 1.78 and 1 at 1.87 Å), 2 Rh at 2.32 Å and 4 Ca at 2.74 Å"}, "shortest_distances_of_other_pairs_Å": {"Ca–Ca": 3.52}, "lowest_mixture_of_other_formulas": [{"formula": "CaB6", "space_group": "Pm-3m", "share_of_atoms": 0.583, "formation_energy_eV_per_atom": -0.477, "structure_is_from": "the Materials Project"}, {"formula": "CaRh2B2", "space_group": "Fddd", "share_of_atoms": 0.417, "formation_energy_eV_per_atom": -0.696, "structure_is_from": "the Materials Project"}], "energy_above_that_mixture_meV_per_atom": 101}, "structure": {"cell": {"a": 7.361, "b": 9.39, "c": 3.515}, "sites": [["Ca", "4i", 0, 0.1996, 0], ["Rh", "4g", 0.3147, 0, 0], ["B", "4h", 0.1259, 0, 0.5], ["B", "4j", 0, 0.4093, 0.5], ["B", "8q", 0.2199, 0.3418, 0.5]], "relaxed_in": "r²SCAN", "before_relaxation": {"source": "a calculated one from the Alexandria database", "space_group": "Cmmm", "cell": {"a": 7.378, "b": 9.412, "c": 3.537}, "sites": [["Ca", "4i", 0, 0.2001, 0], ["Rh", "4g", 0.314, 0, 0], ["B", "4h", 0.1249, 0, 0.5], ["B", "4j", 0, 0.4091, 0.5], ["B", "8q", 0.2203, 0.3416, 0.5]]}}, "notes_on_the_results": {"notes": ["No moments survive from a start with parallel spins.", "Its electrons could fill whole bands, but these overlap the next by at least 1.42 eV."]}, "run_times": {"relaxation_and_ground_state": ["The learned potential PET-MAD, first guess at the structure, which DFT may not use (12 atoms): 13 s on 4 vCPUs (AMD EPYC).", "r²SCAN single point, 4 runs (12 atoms): from 15 s (72 k-points, spin-polarised) to 30 s (250 k-points, spin-polarised, light settings) on 4 vCPUs (Intel Xeon), summing to 83 s.", "r²SCAN relaxation (12 atoms, 300 k-points, 6 steps): 13 s on 16 vCPUs (Intel Xeon).", "r²SCAN single point with band energies (12 atoms, 384 k-points, bands at 297 k-points): 14 s on 16 vCPUs (Intel Xeon).", "Together these used 14 vCPU-minutes."]}}